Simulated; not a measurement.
{"formula": "CuFeCr4S8", "space_group": "F-43m", "property": "lattice thermal conductivity", "of": {"temperature_K": 300}, "method": {"name": "the phonons' Boltzmann equation with three-phonon, four-phonon and isotope scattering but none by spins, and wave-like tunnelling between branches, on forces from r²SCAN", "program": "The DFT code, phono3py 4.13 and FourPhonon 1.3, with our own scripts for the force constants", "known_error": "In our test of r²SCAN near 300 K on 44 crystals that are bonded in three dimensions, it lay typically 13% above single crystals' measured values and 50% above polycrystals', and one in ten was off by a factor of 2. None of those was a metal or a magnet, or held hydrogen."}, "notes": ["The crystal is taken as perfectly ordered, and any mixing of its elements on one kind of site, as in a solid solution, would usually lower the conductivity, and greatly if their masses differ widely.", "The conductivity is a mean over directions, for the perfect lattice as it is at 0 K, whether or not that survives to this temperature.", "The force constants were fitted to the forces in 56 randomly displaced supercells, without the long-range forces of Born charges, for which the crystal's gap in r²SCAN is too narrow.", "The forces are those of the ferrimagnetic state that was calculated, at 0 K. Heat that the spins carry is left out, and so is their scattering of phonons. That scattering would lower the lattice's part, above all where the spins are disordered. In our test at 300 K, MnF₂, MnO and MnTe, and NiO and Fe₂O₃ with a U, came out at 0.7 to 1.4 times their measured conductivities, but Cr₂O₃ at 3.4 times.", "The strongest bonds set the cubic forces' share, which says little of a loosely held atom.", "The carriers' medians are weighted by the heat that each mode carries, and that of the free path needn't be the product of the other two. These medians follow whichever modes still carry the heat, so more scattering can raise them.", "Branches are counted from the lowest at each wavevector.", "The phonons' mesh has 729 wavevectors, and a listed mode's share of the heat is that of all its equivalent wavevectors together. The modes nearest Γ also stand for the longer waves that the mesh misses, so their shares, and those of the lowest frequencies, depend on the mesh.", "Tunnelling between branches is in the conductivity, and is left out of the shares of the heat and of the medians.", "The grains' walls are taken to scatter every phonon.", "An element's sites are numbered in the order in which the structure lists them.", "The heat capacity and the diffusivity too are the vibrations' alone.", "Wavevectors q are in the reciprocal axes of the conventional cell.", "The remaining notes are on the crystal's structure and ground state.", "r²SCAN's large moments can open a gap in a chalcogenide or pnictide of Fe, Co or Ni that is really a metal, as FeSe is, though a real gap may also be over twice as wide.", "r²SCAN can choose the wrong magnetic order, or give one to a crystal that really has none."], "structure": {"cell": {"a": 9.907}, "sites": [["Cu", "4a", 0, 0, 0], ["Fe", "4c", 0.25, 0.25, 0.25], ["Cr", "16e", 0.6272, 0.6272, 0.6272], ["S", "16e", 0.3826, 0.3826, 0.3826], ["S", "16e", 0.8669, 0.8669, 0.8669]], "relaxed_in": "r²SCAN", "starting_structure": "a measured one from the Crystallography Open Database"}, "values": {"conductivity_W_per_m_K": 14, "isotopically_pure_conductivity_W_per_m_K": 14, "conductivity_in_100_nm_grains_W_per_m_K": 6.3, "frequency_below_which_heat_is_carried_in_100_nm_grains_cm-1": {"50%": 81, "90%": 174}, "percent_of_heat_by_the_lowest_three_branches_in_100_nm_grains": 73, "lattice_thermal_diffusivity_mm2_per_s": 6.6, "isochoric_heat_capacity_MJ_per_m3_K": 2.11, "heat_carriers": {"median_free_path_nm": 130, "median_speed_km_per_s": 3.2, "median_lifetime_ps": 32, "percent_of_heat_capacity_that_carries_half_the_heat": 0.71}, "frequency_below_which_heat_is_carried_cm-1": {"50%": 56, "90%": 145}, "percent_of_heat_by_frequency_cm-1": {"0 to 40": 24, "40 to 60": 29, "60 to 80": 19, "80 to 100": 12, "100 to 120": 4, "120 to 140": 1, "140 to 160": 4, "160 to 180": 3, "over 180": 4}, "percent_of_heat_by_branch": {"1": 29, "2": 37, "3": 21, "4": 1, "5": 0, "6": 0, "7 to 42": 12}, "modes_that_carry_the_most_heat": [{"branch": 3, "at": "q = (1/9, 1/9, 1/9)", "equivalent_wavevectors": 8, "frequency_cm-1": 41, "speed_km_per_s": 6.2, "lifetime_ps": 70, "percent_of_heat": 6.6}, {"branch": 1, "at": "q = (2/9, 0, 0)", "equivalent_wavevectors": 6, "frequency_cm-1": 26, "speed_km_per_s": 3.4, "lifetime_ps": 240, "percent_of_heat": 5.0}, {"branch": 2, "at": "q = (2/9, 0, 0)", "equivalent_wavevectors": 6, "frequency_cm-1": 26, "speed_km_per_s": 3.4, "lifetime_ps": 240, "percent_of_heat": 5.0}, {"branch": 2, "at": "q = (1/3, 1/9, 1/9)", "equivalent_wavevectors": 24, "frequency_cm-1": 42, "speed_km_per_s": 3.2, "lifetime_ps": 82, "percent_of_heat": 4.3}, {"branch": 1, "at": "q = (1/9, 1/9, 1/9)", "equivalent_wavevectors": 8, "frequency_cm-1": 21, "speed_km_per_s": 3.2, "lifetime_ps": 160, "percent_of_heat": 4.2}, {"branch": 2, "at": "q = (1/9, 1/9, 1/9)", "equivalent_wavevectors": 8, "frequency_cm-1": 21, "speed_km_per_s": 3.2, "lifetime_ps": 160, "percent_of_heat": 4.2}, {"branch": 2, "at": "q = (2/9, 2/9, 0)", "equivalent_wavevectors": 12, "frequency_cm-1": 37, "speed_km_per_s": 3.4, "lifetime_ps": 120, "percent_of_heat": 3.9}, {"branch": 3, "at": "q = (1/3, 1/9, 1/9)", "equivalent_wavevectors": 24, "frequency_cm-1": 75, "speed_km_per_s": 5.6, "lifetime_ps": 18, "percent_of_heat": 3.0}], "heat_capacity_weighted_anharmonic_linewidth_percent_of_frequency": 0.71, "cubic_forces_at_classical_thermal_displacements_percent_of_harmonic": 17, "four_phonon_percent_of_heat_carrying_phonons_scattering": 5, "tunnelling_percent_of_conductivity": 1}, "ground_state": {"method": "r²SCAN", "program": "dft", "energy_above_hull_meV_per_atom": 0, "magnetic_order": "ferrimagnetic"}, "notes_on_the_results": {"notes": ["The conductivity would be 5% higher without four-phonon scattering, and 1% lower in the relaxation-time approximation.", "Our own correction for the longest sound waves, which phono3py's mesh samples poorly, gives 14% of the conductivity.", "By the fitted force constants, the lowest optical mode at Γ is 126 cm⁻¹, with 75% of its kinetic energy on Cu and 13% on S; and the lowest mode of the waves that double the cell, at L, is 77 cm⁻¹, moving the atoms mostly across the wavevector, with 42% of its kinetic energy on S (23% on S2 and 19% on S1), 39% on Cr and 15% on Cu.", "A separate calculation of its harmonic spectrum, by frozen waves, found no imaginary mode at its own wavevectors."]}, "run_times": {"this_property": ["Drawing of randomly displaced supercells: 1 s on 4 vCPUs (Intel Xeon).", "r²SCAN single point, 60 runs (spin-polarised): from 37 s (42 atoms, 24 k-points) to 4.6 min (70 atoms, 50 k-points) on 16 vCPUs (AMD EPYC), summing to 82 min.", "phono3py and FourPhonon, phonon Boltzmann transport with three-phonon scattering and randomly sampled four-phonon processes, after a fit of force constants to given forces (14 atoms, 729 three-phonon q-points): 72 s on 16 vCPUs (AMD EPYC).", "Together these used 22 vCPU-hours."]}}